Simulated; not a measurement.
{"formula": "Sc4Rh2PtIn", "space_group": "R-3m", "property": "orbital make-up of the electronic states", "method": {"name": "r²SCAN, with Löwdin's projections of the states", "program": "our DFT code", "known_error": "In our tests on 61 crystals, our DFT code and VASP agreed within 0.05 eV on a centre and 1 point on a share nine times in ten, but another choice of orbitals often changes a share by 10 to 60% of itself, and typically moves a centre by 0.1 eV, or by 0.3 for an early metal's d and 0.7 for a metal's p."}, "notes": ["Our DFT code projects the states on free atoms' orbitals, made orthogonal by Löwdin's method, and our own script averages over energy, so counts and shares are approximate.", "A shell's centre is the mean energy of the middle 80% of its filled states, over all its element's atoms, and its marks are the means around their 10% and 90% points. Its count includes its share of the bonds, so a formally empty shell has one too.", "Energies are from the Fermi level, and states are counted down to −12 eV, or −17 for Sc 3d, In 5s and In 5p. A shell may have gaps between its marks, so its centre is a mean and needn't be a level. Weight in a distant band can pull a mark far out, and the centre too.", "Densities of states are of both spins, and are converged to about 5%, except beside narrow peaks and in dips. Those at the Fermi level are averaged over about 0.1 eV, so beside a steep edge they take in its tail.", "The rest of the states lies in shells that aren't named, such as most elements' outer s, or in no orbital, as between the atoms. Most metals' empty p shells aren't projected on, so their neighbours' counts and shares take in part of that weight.", "The d shell of Sc is wide enough to take in part of the neighbours' states, so its weight in the filled states and at the Fermi level can be too high.", "These states are calculated without spin–orbit coupling, which would split In 5p and Pt 5d."], "values": {"filled_shells": {"Sc 3d": {"electrons_per_atom": 1.8, "centre_eV": -2.5, "lower_mark_eV": -4.8, "upper_mark_eV": -0.5}, "Rh 4d": {"electrons_per_atom": 8.4, "centre_eV": -2.6, "lower_mark_eV": -3.8, "upper_mark_eV": -1.5}, "Pt 5d": {"electrons_per_atom": 8.9, "centre_eV": -4.12, "lower_mark_eV": -4.7, "upper_mark_eV": -2.5}, "In 5s": {"electrons_per_atom": 1.3, "centre_eV": -6.32, "lower_mark_eV": -7.6, "upper_mark_eV": -2.1}, "In 5p": {"electrons_per_atom": 2.7, "centre_eV": -2.6, "lower_mark_eV": -4.5, "upper_mark_eV": -0.5}}, "states_at_the_fermi_level_per_eV_per_atom": 0.55, "mean_states_per_eV_per_atom_in_ranges_from_the_fermi_level": {"−1.5 to 0 eV": 0.49, "−0.3 to 0 eV": 0.49, "0 to 0.3 eV": 0.56, "0 to 1.5 eV": 0.97}, "shares_at_the_fermi_level_percent": {"Sc 3d": 38, "Rh 4d": 28, "In 5p": 12, "Pt 5d": 6, "In 5s": 2, "the rest": 14}, "states_at_the_fermi_level_per_eV_per_atom_of_its_element": {"Sc 3d": 0.42, "Rh 4d": 0.63, "Pt 5d": 0.28, "In 5s": 0.07, "In 5p": 0.53}}, "structure": {"cell": {"a": 4.678, "c": 23.105}, "sites": [["Sc", "6c", 0, 0, 0.1187], ["Sc", "6c", 0, 0, 0.3704], ["Rh", "6c", 0, 0, 0.2493], ["Pt", "3a", 0, 0, 0], ["In", "3b", 0, 0, 0.5]], "relaxed_in": "r²SCAN", "starting_structure": "a calculated one from the Alexandria database"}, "ground_state": {"method": "r²SCAN", "program": "our DFT code", "energy_above_hull_meV_per_atom": 93, "magnetic_order": "none"}, "notes_on_the_results": {"notes": ["Within 1.5 eV of the Fermi level the density of states, per eV and atom and averaged over about 0.1 eV, is highest (2.07) at the upper end of that range. Within 1.5 eV of the Fermi level it is lowest (0.37) at −1.25 eV."]}, "run_times": {"this_property": ["Our DFT code, r²SCAN single point with density of states (8 atoms, 9×9×9 k-mesh, 17×17×17 k-mesh for the density of states): 19 s on 16 vCPUs (AMD EPYC)."]}}